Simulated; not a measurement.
{"formula": "Rb2PbCl4F2", "space_group": "C2/m", "property": "orbital make-up of the electronic states", "method": {"name": "r²SCAN+rVV10, with Löwdin's projections of the states", "program": "our DFT code", "known_error": "In our tests on 61 crystals, our DFT code and VASP agreed within 0.05 eV on a centre and 1 point on a share nine times in ten, but another choice of orbitals often changes a share by 10 to 60% of itself, and typically moves a centre by 0.1 eV, or by 0.3 for an early metal's d and 0.7 for a metal's p."}, "notes": ["Our DFT code projects the states on free atoms' orbitals, made orthogonal by Löwdin's method, and our own script averages over energy, so counts and shares are approximate.", "A shell's centre is the mean energy of the middle 80% of its filled states, over all its element's atoms, and its marks are the means around their 10% and 90% points. Its count includes its share of the bonds, so a formally empty shell has one too.", "What a shell has below the lowest energy that is counted, as in the 2s bands of N, O and F, is left out, so its count can be short.", "Energies are from the valence-band top, and states are counted down to −12 eV, or −17 for Rb 4p and Pb 6s. A shell may have gaps between its marks, so its centre is a mean and needn't be a level. Weight in a distant band can pull a mark far out, and the centre too.", "The shares of the highest filled and the lowest empty state are means over any states that are degenerate with them. Those within 0.3 eV can differ, since a flatter band nearby can outweigh that state.", "The rest of the states lies in shells that aren't named, such as most elements' outer s, or in no orbital, as between the atoms. Most metals' empty p shells aren't projected on, so their neighbours' counts and shares take in part of that weight.", "These states are calculated without spin–orbit coupling, which would split Pb 6p and Rb 4p.", "The remaining notes are on the crystal's structure and ground state.", "The gap of a halide in r²SCAN+rVV10 is typically 25 to 35% too narrow, by our tests."], "values": {"filled_shells": {"Rb 4p": {"electrons_per_atom": 6.0, "centre_eV": -8.19, "lower_mark_eV": -8.3, "upper_mark_eV": -8.1}, "Pb 6s": {"electrons_per_atom": 1.1, "centre_eV": -7.17, "lower_mark_eV": -12.9, "upper_mark_eV": -6.6}, "Pb 6p": {"electrons_per_atom": 0.9, "centre_eV": -3.0, "lower_mark_eV": -3.5, "upper_mark_eV": -1.9}, "Cl 3p": {"electrons_per_atom": 5.5, "centre_eV": -1.07, "lower_mark_eV": -2.8, "upper_mark_eV": -0.3}, "F 2p": {"electrons_per_atom": 5.6, "centre_eV": -2.13, "lower_mark_eV": -3.7, "upper_mark_eV": -1.2}}, "shares_within_0.3_eV_of_the_valence_band_top_percent": {"Cl 3p": 98, "F 2p": 1, "the rest": 1}, "shares_within_0.3_eV_of_the_conduction_band_bottom_percent": {"Cl 3p": 39, "Pb 6s": 37, "F 2p": 15, "the rest": 9}, "shares_of_the_highest_filled_state_percent": {"Cl 3p": 99, "the rest": 1}, "shares_of_the_lowest_empty_state_percent": {"Cl 3p": 35, "Pb 6s": 34, "F 2p": 14, "the rest": 16}}, "structure": {"cell": {"a": 11.386, "b": 7.089, "c": 5.716, "beta": 101.47}, "sites": [["Rb", "4i", 0.3306, 0, 0.6791], ["Pb", "2a", 0, 0, 0], ["Cl", "8j", 0.0987, 0.2549, 0.7997], ["F", "4i", 0.1494, 0, 0.282]], "relaxed_in": "r²SCAN+rVV10", "starting_structure": "a calculated one from the Alexandria database"}, "ground_state": {"method": "r²SCAN+rVV10", "program": "our DFT code", "energy_above_hull_meV_per_atom": 28, "magnetic_order": "none"}, "notes_on_the_results": {"notes": ["The highest energy at which Rb 4p holds most of the states is −8.10 eV, and the next band begins 1.25 eV above that."]}, "run_times": {"this_property": ["Our DFT code, r²SCAN+rVV10 single point with density of states (9 atoms, 5×5×5 k-mesh, 10×10×10 k-mesh for the density of states): 44 s on 16 vCPUs (Intel Xeon)."]}}